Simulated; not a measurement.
{"formula": "Mo3Zn3N", "space_group": "Fd-3m", "property": "orbital make-up of the electronic states", "method": {"name": "r²SCAN, with Löwdin's projections of the states", "program": "our DFT code", "known_error": "In our tests on 61 crystals, our DFT code and VASP agreed within 0.05 eV on a centre and 1 point on a share nine times in ten, but another choice of orbitals often changes a share by 10 to 60% of itself, and typically moves a centre by 0.1 eV, or by 0.3 for an early metal's d and 0.7 for a metal's p."}, "notes": ["Our DFT code projects the states on free atoms' orbitals, made orthogonal by Löwdin's method, and our own script averages over energy, so counts and shares are approximate.", "A shell's centre is the mean energy of the middle 80% of its filled states, over all its element's atoms, and its marks are the means around their 10% and 90% points. Its count includes its share of the bonds, so a formally empty shell has one too.", "What a shell has below the lowest energy that is counted, as in the 2s bands of N, O and F, is left out, so its count can be short.", "In our tests against measurement (in arXiv:1505.05245 and arXiv:2007.11150), r²SCAN put the d states of Zn and Cd 1.6 to 3.2 eV too high.", "Energies are from the Fermi level, and states are counted down to −12 eV, or −17 for Zn 3d. A shell may have gaps between its marks, so its centre is a mean and needn't be a level. Weight in a distant band can pull a mark far out, and the centre too.", "Densities of states are of both spins, and are converged to about 5%, except beside narrow peaks and in dips. Those at the Fermi level are averaged over about 0.1 eV, so beside a steep edge they take in its tail.", "The rest of the states lies in shells that aren't named, such as most elements' outer s, or in no orbital, as between the atoms. Most metals' empty p shells aren't projected on, so their neighbours' counts and shares take in part of that weight."], "structure": {"origin_choice": 2, "cell": {"a": 11.255}, "sites": [["Mo", "48f", 0.4333, 0.125, 0.125], ["Zn", "16c", 0, 0, 0], ["Zn", "32e", 0.2093, 0.2093, 0.2093], ["N", "16d", 0.5, 0.5, 0.5]], "relaxed_in": "r²SCAN", "starting_structure": "a calculated one from the Alexandria database"}, "values": {"filled_shells": {"Mo 4d": {"electrons_per_atom": 5.3, "centre_eV": -2.93, "lower_mark_eV": -7.0, "upper_mark_eV": -0.9}, "Zn 3d": {"electrons_per_atom": 9.9, "centre_eV": -7.97, "lower_mark_eV": -8.7, "upper_mark_eV": -7.2}, "N 2p": {"electrons_per_atom": 4.0, "centre_eV": -6.64, "lower_mark_eV": -8.0, "upper_mark_eV": -3.9}}, "states_at_the_fermi_level_per_eV_per_atom": 0.54, "mean_states_per_eV_per_atom_in_ranges_from_the_fermi_level": {"−1.5 to 0 eV": 0.45, "−0.3 to 0 eV": 0.39, "0 to 0.3 eV": 0.49, "0 to 1.5 eV": 0.64}, "shares_at_the_fermi_level_percent": {"Mo 4d": 84, "N 2p": 3, "Zn 3d": 2, "the rest": 12}, "states_at_the_fermi_level_per_eV_per_atom_of_its_element": {"Mo 4d": 1.04, "Zn 3d": 0.023, "N 2p": 0.097}}, "ground_state": {"method": "r²SCAN", "program": "our DFT code", "energy_above_hull_meV_per_atom": 0, "magnetic_order": "none"}, "notes_on_the_results": {"notes": ["Within 1.5 eV of the Fermi level the density of states, per eV and atom and averaged over about 0.1 eV, is highest (1.14) at +0.70 eV. It stays above half of that from +0.33 to +0.97 eV. Within 1.5 eV of the Fermi level it is lowest (0.12) at −0.45 eV."]}, "run_times": {"this_property": ["Our DFT code, r²SCAN single point with density of states (28 atoms, 6×6×6 k-mesh, 10×10×10 k-mesh for the density of states): 34 s on 16 vCPUs (AMD EPYC)."]}}